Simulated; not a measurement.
{"formula": "Ti2MoAu", "space_group": "P4/mmm", "property": "Mössbauer parameters", "of": {"nucleus": "197Au"}, "method": {"name": "r²SCAN", "program": "dft", "known_error": "Those of linear gold(I) were 11 to 38% too small, and those of square-planar gold(III) up to 1.9 mm/s off, most of all where the measured one is near zero."}, "notes": ["Spin–orbit coupling is left out, which can move the gradients at and beside Au. In our tests it moved some heavy elements' by next to nothing, and Bi's in Bi₂Se₃ by over half.", "The line was fitted to shifts from −1.47 to +2.45 mm/s, so one outside that range may be further off."], "structure": {"cell": {"a": 3.228, "c": 6.231}, "sites": [["Ti", "2g", 0, 0, 0.2314], ["Mo", "1c", 0.5, 0.5, 0], ["Au", "1d", 0.5, 0.5, 0.5]], "relaxed_in": "r²SCAN", "starting_structure": "a calculated one from the Open Quantum Materials Database"}, "values": {"sites": {"Au": {"isomer_shift_mm_per_s": null, "quadrupole_splitting_mm_per_s": -2.93, "Vzz_1e21_V_per_m2": -27.6, "asymmetry": 0, "Vzz_axis": "along c (towards a neighbouring Mo)"}}}, "ground_state": {"method": "r²SCAN", "program": "dft", "energy_above_hull_meV_per_atom": 0, "magnetic_order": "none"}, "notes_on_the_results": {"notes": ["The parameters are for atoms at rest. Velocities are for the γ ray of 77.3 keV. The splitting has the sign of eQVzz, for the ground level's tabulated quadrupole moment Q of +547 mb (Stone, IAEA, INDC(NDS)-0833, 2021).", "At Au the isomer shift comes out as +5.43 mm/s.", "By Löwdin's projections in the DFT code, Au's d orbitals hold 9.56 electrons, and dxy + dx²−y² − (dxz + dyz)/2 − dz² is +0.05, with z along the axis of Vzz. These counts move charge from anions to cations, so they compare only between sites with like neighbours, and to about 0.03 electron. A positive imbalance makes Vzz more positive, but uneven p orbitals, which aren't counted, often outweigh it.", "The isomer shift is against a source in Pt, from the density at the nucleus by a straight line that is fitted to the measured shifts of 12 sites. It misses those by nearly a fifth of their range, so the shift isn't given as a value."]}, "run_times": {"this_property": ["r²SCAN single point with electric field gradients (4 atoms, 15,000 k-points): 64 s on 4 vCPUs (Intel Xeon).", "r²SCAN single point with electric field gradients on a coarser k-mesh as a check (4 atoms, 5,832 k-points): 25 s on 4 vCPUs (Intel Xeon).", "r²SCAN single point (4 atoms, 3,150 k-points): 16 s on 4 vCPUs (AMD EPYC).", "Together these used 7.0 vCPU-minutes."]}}